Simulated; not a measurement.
{"formula": "FeNi2Rh5", "space_group": "I4/mmm", "property": "Bader charges", "method": {"name": "r²SCAN, with Bader's analysis of the density", "program": "our DFT code", "known_error": "In our tests on over 100 crystals, our DFT code's and VASP's mean charges of an element differed by 0.01 e in the median, and by about 0.3 e at most, in perchlorates, where our DFT code's match a calculation with all the electrons."}, "notes": ["A Bader charge is not an oxidation state: in a salt it's usually smaller, and in an alloy it also counts how the atoms share the space.", "Our own script averages the atoms' charges, and gives any maximum of the density on a bond between two like atoms of a non-metal or metalloid to those atoms.", "Electrons between the atoms, as in an electride, count as an atom's unless the density has a maximum there.", "The remaining notes are on the crystal's structure and ground state.", "r²SCAN puts the magnetic metals Cr, Fe and Co too low in energy beside many of their compounds, so one that has been made can seem unstable, most of all where that element is among its competing phases.", "r²SCAN can give a metal moments that are too large, or that the real one lacks, and can choose the wrong order."], "values": {"mean_charges_e": {"Fe": 0.78, "Ni": 0.19, "Rh": -0.23}, "mean_basin_volumes_Å3": {"Fe": 9.8, "Ni": 10.5, "Rh": 14.5}}, "structure": {"cell": {"a": 3.747, "c": 14.722}, "sites": [["Fe", "2a", 0, 0, 0], ["Ni", "4e", 0, 0, 0.2507], ["Rh", "2b", 0, 0, 0.5], ["Rh", "8g", 0, 0.5, 0.129]], "relaxed_in": "r²SCAN", "starting_structure": "a calculated one from the Alexandria database"}, "ground_state": {"method": "r²SCAN", "program": "our DFT code", "energy_above_hull_meV_per_atom": 43, "magnetic_order": "ferromagnetic"}, "run_times": {"this_property": ["Our DFT code, r²SCAN single point with Bader charges (8 atoms, 1,125 k-points, spin-polarised): 93 s on 4 vCPUs (AMD EPYC)."]}}